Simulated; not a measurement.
{"material": "amorphous La₅₉Hf₄₁ oxynitride with 28% N", "family": "amorphous high-κ oxides", "design": {"base": "Hf", "second": "La", "second_percent": 59, "third": null, "third_percent": 0, "fourth": null, "fourth_percent": 0, "nitrogen": 28}, "nominal_atomic_percent": {"Hf": 16.43, "La": 23.64, "N": 16.78, "O": 43.15}, "method": "One cell of this glass, which learned potentials quenched from the melt and DFT then relaxed. One cell's values scatter about the glass's. Springs kept the hot anions from pairing. So fast a quench leaves more disorder than a real glass has, and the composition may really crystallise or unmix. VASP then calculated the cells in r²SCAN+rVV10 at one k-point, without spin. A learned potential proposes how the ions follow a strain or a field, and directions in which it slides are pinned. That can leave one cell's modulus a fifth too high. The moduli are Voigt's averages, an upper bound. Neighbours are counted within 1.32 times the cation's usual distance to its three nearest anions, and their means are over the cations. The mean bond length averages each kind of bond's median. The formation energy is from the elements' crystals and molecules, with no correction. The electrons' responses are plain r²SCAN's. The spectrum is of independent electrons on a finer mesh, with the empty bands raised by HSE06's shift. Tauc's line is fitted where α is 30,000 to 200,000 per cm, and no gap is given where it ends well below the cells' lowest transitions. The index is at 633 nm, from ε∞ in a finite field, with that spectrum's dispersion.", "check_against_measurements": {"summary": "Against measurements on dense films and bulk glasses of oxides and oxynitrides, this method's mean error, and its root-mean-square error in a change, were: density 1% low and 5% (45 cases); Young's modulus 18% low and 21% (29 cases); index 1% high and 3% (34 cases); dielectric constant κ 3% low and 37% (76 cases); Tauc gap 13% low and 23% (31 cases, and 1 with no value). Over amorphous materials of all sorts, they were 1% high and 2% for 50 bond lengths, and 1% high and 13% for 53 coordination numbers. No formation energy or thermal conductivity was compared.", "properties": {"density": {"bar": "met", "least_change_taken_as_resolved": "12%"}, "Young's modulus": {"bar": "missed, with an error in a change of 21% (23% among films), against a bar of 11% and 64% for predicting no change", "least_change_taken_as_resolved": "26%"}, "refractive index": {"bar": "missed, with an error in a change of 4.1% among films, against a bar of 3.5% and 19% for predicting no change", "least_change_taken_as_resolved": "7%"}, "dielectric constant κ": {"bar": "missed, with an error in a change of 37% (45% among films), against a bar of 15% and 90% for predicting no change", "least_change_taken_as_resolved": "57%"}, "Tauc gap": {"bar": "missed, with an error in a change of 23%, against a bar of 9% and 39% for predicting no change", "least_change_taken_as_resolved": "26%"}, "mean bond length": {"bar": "missed, with an error in a change of 2.7% among films, against a bar of 2% and 22% for predicting no change", "least_change_taken_as_resolved": "4%"}, "mean coordination number": {"bar": "missed, with an error in a change of 13% (15% among films), against a bar of 10% and 69% for predicting no change", "least_change_taken_as_resolved": "17%"}}}, "known_limit": "In the comparison with measurements, five of nine films with much La or Zr had a calculated κ of 1.6 to 1.8 times the measured one, though two of LaLuO₃ had a third too little. So a rise in κ that comes from adding either may not be real.", "atoms_in_the_cell": {"Hf": 16, "La": 23, "N": 17, "O": 41}, "density_g_per_cm3": 7.507, "youngs_modulus_gpa": 88.988, "mean_coordination": 6.026, "mean_bond_length_angstrom": 2.342, "formation_energy_ev_per_atom": -3.083, "bulk_modulus_gpa": 86.189, "shear_modulus_gpa": 33.506, "failures": [], "structure_from_the_learned_potential": {"cubic_cell_side_angstrom": 11.59, "positions_angstrom": {"Hf": [[0.313, 6.65, 1.782], [9.086, 8.279, 4.08], [10.342, 11.027, 4.454], [10.379, 9.433, 1.401], [3.166, 6.471, 4.105], [5.909, 7.627, 4.488], [6.493, 8.772, 10.092], [4.911, 6.166, 10.361], [8.218, 1.791, 5.858], [10.118, 4.086, 1.119], [3.894, 3.662, 8.907], [10.969, 0.44, 7.379], [6.489, 6.001, 1.749], [1.874, 4.314, 6.366], [5.915, 0.443, 8.719], [1.093, 11.535, 1.39]], "La": [[1.312, 6.036, 9.835], [1.952, 9.865, 4.324], [0.718, 9.918, 9.813], [4.62, 0.516, 0.085], [9.129, 0.143, 10.406], [7.01, 9.509, 1.68], [10.278, 3.915, 8.004], [2.907, 0.924, 7.024], [7.624, 1.877, 2.506], [7.127, 5.974, 7.774], [1.263, 1.956, 10.084], [5.821, 11.171, 5.426], [8.625, 5.213, 4.313], [5.501, 3.854, 5.13], [11.459, 7.137, 6.545], [3.601, 8.378, 1.252], [11.346, 2.706, 4.235], [3.182, 1.725, 3.463], [8.561, 9.511, 7.458], [3.622, 7.697, 7.381], [7.203, 3.566, 10.761], [9.255, 6.791, 10.749], [3.226, 4.42, 1.254]], "N": [[4.826, 6.921, 2.71], [5.71, 6.15, 5.773], [6.911, 1.153, 7.218], [6.584, 1.697, 4.512], [2.175, 6.304, 5.933], [5.683, 4.562, 9.258], [9.011, 9.992, 2.963], [4.018, 1.622, 9.2], [1.931, 7.383, 2.803], [5.381, 7.607, 8.936], [0.442, 11.587, 5.527], [7.516, 7.181, 3.202], [10.362, 10.481, 8.653], [11.081, 11.019, 0.196], [10.344, 7.466, 2.65], [6.459, 7.246, 0.02], [7.219, 10.475, 9.166]], "O": [[6.744, 4.326, 3.075], [4.644, 10.953, 7.435], [1.305, 3.735, 8.234], [8.426, 5.147, 0.819], [8.118, 7.769, 9.043], [3.327, 5.784, 8.809], [1.217, 0.281, 8.421], [9.435, 1.217, 3.97], [4.042, 2.27, 1.474], [9.413, 2.482, 0.238], [5.372, 4.764, 0.444], [6.712, 1.305, 10.522], [11.445, 4.663, 5.894], [3.766, 3.491, 6.878], [5.17, 9.762, 11.466], [3.57, 11.563, 4.878], [3.444, 4.443, 3.761], [10.944, 6.194, 8.558], [9.53, 3.606, 2.962], [3.958, 8.41, 4.92], [1.527, 8.13, 8.418], [11.13, 5.451, 11.504], [2.595, 3.842, 10.637], [2.774, 10.64, 2.23], [8.739, 9.274, 0.142], [7.956, 3.865, 6.155], [2.172, 0.094, 11.263], [3.158, 6.591, 11.466], [6.318, 0.069, 1.813], [1.102, 1.682, 2.331], [1.861, 2.629, 5.248], [0.156, 8.134, 0.259], [10.231, 2.2, 6.441], [8.578, 4.839, 9.4], [0.133, 10.374, 2.846], [9.214, 11.415, 6.172], [10.634, 1.769, 9.075], [10.563, 9.109, 5.298], [9.101, 6.932, 5.86], [7.106, 9.126, 5.261], [0.327, 4.64, 2.213]]}}, "structure_relaxed_by_dft": {"cubic_cell_side_angstrom": 11.539, "positions_angstrom": {"Hf": [[0.316, 6.618, 1.767], [9.048, 8.231, 4.086], [10.278, 10.984, 4.401], [10.303, 9.372, 1.372], [3.159, 6.513, 4.094], [5.901, 7.605, 4.483], [6.52, 8.718, 10.065], [4.876, 6.129, 10.327], [8.171, 1.79, 5.836], [10.093, 4.028, 1.1], [3.857, 3.645, 8.856], [10.923, 0.443, 7.336], [6.462, 5.959, 1.739], [1.896, 4.323, 6.27], [5.87, 0.403, 8.685], [1.059, 11.498, 1.383]], "La": [[1.313, 6.019, 9.792], [1.911, 9.835, 4.327], [0.697, 9.866, 9.777], [4.585, 0.489, 0.112], [9.061, 0.161, 10.387], [6.937, 9.431, 1.714], [10.256, 3.908, 7.955], [2.898, 0.936, 6.975], [7.55, 1.859, 2.492], [7.114, 5.923, 7.739], [1.272, 1.921, 10.042], [5.792, 11.104, 5.39], [8.619, 5.163, 4.286], [5.464, 3.857, 5.104], [11.422, 7.142, 6.537], [3.547, 8.383, 1.21], [11.325, 2.67, 4.212], [3.218, 1.647, 3.412], [8.528, 9.47, 7.418], [3.644, 7.74, 7.366], [7.139, 3.541, 10.741], [9.252, 6.738, 10.684], [3.135, 4.394, 1.276]], "N": [[4.821, 7.011, 2.682], [5.647, 6.147, 5.775], [6.862, 1.087, 7.167], [6.531, 1.706, 4.507], [2.162, 6.339, 5.918], [5.658, 4.528, 9.223], [8.968, 9.934, 2.942], [3.965, 1.607, 9.172], [1.923, 7.407, 2.785], [5.377, 7.569, 8.915], [0.446, 0.037, 5.456], [7.501, 7.103, 3.213], [10.32, 10.429, 8.596], [10.99, 10.969, 0.187], [10.295, 7.41, 2.65], [6.472, 7.181, 0.014], [7.214, 10.43, 9.138]], "O": [[6.709, 4.279, 3.045], [4.614, 10.837, 7.434], [1.342, 3.741, 8.151], [8.413, 5.103, 0.837], [8.111, 7.731, 8.994], [3.34, 5.77, 8.789], [1.209, 0.271, 8.344], [9.352, 1.208, 3.949], [4.1, 2.302, 1.46], [9.324, 2.44, 0.229], [5.305, 4.769, 0.459], [6.654, 1.268, 10.517], [11.42, 4.644, 5.829], [3.76, 3.454, 6.831], [5.194, 9.731, 11.422], [3.562, 11.493, 4.888], [3.418, 4.507, 3.777], [10.864, 6.198, 8.545], [9.516, 3.556, 2.937], [3.967, 8.423, 4.92], [1.524, 8.12, 8.387], [11.129, 5.362, 11.44], [2.561, 3.819, 10.593], [2.763, 10.706, 2.254], [8.669, 9.209, 0.14], [7.91, 3.845, 6.16], [2.152, 0.014, 11.201], [3.11, 6.554, 11.44], [6.182, 0.018, 1.935], [1.105, 1.735, 2.227], [1.912, 2.617, 5.163], [0.104, 8.062, 0.216], [10.185, 2.202, 6.392], [8.539, 4.773, 9.367], [0.116, 10.334, 2.806], [9.186, 11.369, 6.13], [10.602, 1.774, 9.025], [10.544, 9.068, 5.279], [9.038, 6.893, 5.862], [7.112, 9.104, 5.189], [0.366, 4.615, 2.219]]}}, "run_times": ["melt and quench on the learned potential PET-MAD-S 1.6, 6 runs (97 to 102 atoms): 5,780 to 6,325 s each on 4 vCPUs (AMD EPYC, Intel Xeon).", "r²SCAN+rVV10 relaxation in VASP, 6 runs (97 to 102 atoms): 573 to 1,590 s each on 16 vCPUs (AMD EPYC, Intel Xeon).", "r²SCAN response to a field in VASP, 4 runs (100 to 102 atoms): 2,481 to 4,679 s each on 16 vCPUs (AMD EPYC, Intel Xeon).", "r²SCAN+rVV10 force constants in VASP, 4 runs (100 to 102 atoms): 1,026 to 3,025 s each on 16 vCPUs (AMD EPYC, Intel Xeon).", "r²SCAN+rVV10 elastic constants in VASP, 6 runs (97 to 102 atoms): 1,588 to 4,435 s each on 16 vCPUs (AMD EPYC, Intel Xeon).", "HSE06 levels in VASP, 4 runs (100 to 102 atoms): 417 to 640 s each on 16 vCPUs (AMD EPYC, Intel Xeon).", "r²SCAN optical spectrum in VASP, 4 runs (100 to 102 atoms): 782 to 1,052 s each on 16 vCPUs (AMD EPYC, Intel Xeon)."]}